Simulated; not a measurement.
{"property": "capture of carriers at a defect's level", "host": "wurtzite GaN", "formula": "GaN", "space_group": "P6_3mc", "defect": "Mg on a site of Ga next to Zn on a site of Ga", "symbol": "Mg_Ga–Zn_Ga", "level": "(-1/-2)", "series": ["Capture at the levels of Mg_Ga–Zn_Ga in wurtzite GaN", "Capture at the (-1/-2) level of Mg_Ga in wurtzite GaN, alone and with a neighbouring defect", "Capture at the (-1/-2) level of Zn_Ga in wurtzite GaN, alone and with a neighbouring defect"], "method": "Every value is calculated by DFT, and not measured, in our plane-wave PAW DFT code. Each is under its method's name: the screened hybrid HSE06; DD-r²SCAN, which is r²SCAN with a share of 1/ε∞ = 0.184 of unscreened exact exchange; the middle-range hybrid HISS; or plain r²SCAN, whose gap is too narrow. The cell has 156 sites, on r²SCAN's lattice, with one mean-value k-point and smooth cutoffs centred on 480 eV (HSE06 and HISS) and 510 eV (DD-r²SCAN and r²SCAN). Each charge's start came from a search of many sites, shapes and spins in r²SCAN and HSE06, on an earlier build. HSE06 relaxed those starts. To find two states that a downhill path joins, one charge's structure is then given the other charge and relaxed. Each method relaxed both states at those spins, and followed each along the line through the minima, with closed shells kept unpolarised. Lower electronic states were searched for at both minima's structures, and not at the other points. The points take a looser SCF tolerance than the default, which moved a test's energy by under 0.2 meV. Where the carrier leaves its orbital on the defect, the difference of the two curves is extended as a straight line. Levels have Kumagai and Oba's correction (Phys. Rev. B 89, 195205), and count from that method's own band edges. The ions beyond the cell are added, as a second vibration that a point charge displaces, to the relaxation energies, Huang–Rhys factors, light, barriers and cross-sections. Cross-sections follow Alkauskas, Yan and Van de Walle (Phys. Rev. B 90, 075202), on each method's anharmonic curves. All take HSE06's electron–phonon coupling with the bands within 26 meV of the edge, uncorrected for the cell's charge, and a point charge's Sommerfeld factor at HSE06's harmonic mean mass. That analysis is by our own code. There is no spin–orbit coupling, dispersion term, vibrational entropy or narrowing of the gap by vibrations.", "lab_check": {"result": "This kind missed most of the marks that were set before it was compared with measurements. Only its levels passed. The figures are HSE06's, mostly for Si, Ge and GaN, and no gate oxide or silicon nitride was checked.", "levels": "Passed in HSE06 and DD-r²SCAN, and missed in the other two. 55 of 57 were found, and missed by 0.13 eV on average (10% of the gap), and by up to 0.67. DD-r²SCAN's missed by 0.13, HISS's by 0.18 and r²SCAN's by 0.28. Differences within a host missed by 0.14 eV, which is 90% of their mean size, though those over 0.2 eV had the right sign in 93% of pairs. The only three in oxides (Ga₂O₃ and ZnO) were all about 0.4 eV too shallow (34 to 71% of their depth). HSE06's gaps of GaN and AlN are 8% too narrow, and the other hybrids' 5 to 16% too wide. Oxides' gaps may be further off.", "relaxation_energies": "Missed. 20 were too large by 0.17 eV on average (53% of the measured mean), as an offset and not a factor, and the other hybrids' were larger still. In GaN about 0.07 eV of that comes from how the measured ones are defined. Changes within a host were good to 28%, and those over 0.1 eV had the right sign in 96% of pairs. Ten phonon energies were 37% too low, largely as they leave out the ions beyond the cell.", "light": "Missed. All 16 energies were too low, by 0.45 eV on average (17%; DD-r²SCAN's missed by 12% and HISS's by 11%) and by up to 1.3 in ZnO, though changes over 0.2 eV within a host all had the right sign. Ten widths in GaN were within 11% on average, but their order was unreliable.", "cross_sections": "Missed badly. 30 of 44 got a value. The 16 that release under three times their relaxation energy were off by a median factor of 10, and by up to 10⁵. The other 14 were off by a median factor of about 6,000, and by up to 10¹⁰ or more, nearly all too low, as were all 7 at attractive centres.", "barriers": "Missed. The cross-sections' own had a value for only 11, which missed by 0.02 eV on average, or as much as their size. Of the 16 classical barriers on the curves, 8 were under 0.1 eV, and the rest were 0.12 to 2.3 eV. So a high barrier or a small cross-section here doesn't show that the real capture is slow."}, "known_error": "A random sample, of 69 levels of 25 defects, was repeated in HSE06 in a cell about twice as large, at one k-point. In gaps over 2 eV the levels moved by 0.3% of the gap on average, the relaxation energies by 1.5% of their mean and the barriers by 5% of theirs. In narrower gaps those were 1.3%, 7% and 27%, the last mostly in a few cases. Cross-sections typically moved under twofold, but at worst by over 10⁵ (in Ge). By the later, fuller set of those repeats, about one in nine distances between the minima, and one in seven Huang–Rhys factors, moved by 10% or more. Searching 26 crossings in all coordinates changed their barriers by about 20% of their mean, and lowered 5 by over 0.1 eV. In a small cell, VASP's HSE06 repeated 172 sums of the two relaxation energies to 0.3% of their mean in the wider gaps, and to 0.5% in the narrower. In one more it ended in another electronic state, and was 55% higher. A barrier that rests on an extended curve is rough. Searching 61 defects again, with three times the random moves, found a lower state at 7 of their 183 stable charges (4%).", "definitions": "Q is the mass-weighted distance along the straight line from the higher charge's minimum (x = 0) to the lower's (x = 1). A charge's relaxation energy is its energy at the other's structure above its own minimum. Its phonon energy is from the cell's curvature along Q about that minimum, and its Huang–Rhys factor counts the phonons in its relaxation. A barrier on the curves is the least classical energy at which the two states meet, with the carrier at its band's edge. Tunnelling or a crossing off the line can make a real activation energy far lower, and a repulsive centre's field adds to it. Marcus's is (released − λ)²/4λ, for the mean relaxation energy λ, where the two are within twofold. A capture is inverted if it releases more than the final charge's relaxation energy. Light's energies are vertical ones, between the level and that band's edge. They're given where they lie in the gap and both charges keep the carrier on the defect, and don't show that it glows. A width is at half height, for a Gaussian. It takes one vibration along the line for all those in the cell, and so is narrower than they would give wherever soft and stiff ones both take part. A cross-section is for direct capture by many phonons alone, into one final structure, and is the coefficient over √(3kT/m), with the density-of-states mass. It leaves out capture through excited or hydrogen-like states, other vibrations, Auger capture and light, so a real one can be far larger. The carrier is taken to be in its band, though many oxides trap holes by themselves. A host's atom between the sites, with an empty site beside it, has sometimes just swung aside by about 1 Å, with its bonds whole. A small v is a vacancy.", "notes_with_values_in_HSE06_unless_they_name_another_method": ["Some of these results are doubtful; see the notes after them."], "band_gap_eV": {"HSE06": 3.21, "DD-r²SCAN": 3.69, "HISS": 4.06, "r²SCAN": 2.36}, "level_above_valence_band_eV": {"HSE06": 1.02, "DD-r²SCAN": 1.29, "HISS": 1.37, "r²SCAN": 0.71}, "distance_between_the_minima_u½Å": {"HSE06": 1.49, "DD-r²SCAN": 1.61, "HISS": 1.91, "r²SCAN": 0.9}, "longest_move_of_an_atom_Å": {"HSE06": 0.1, "DD-r²SCAN": 0.11, "HISS": 0.15, "r²SCAN": 0.05}, "part_of_each_relaxation_energy_from_ions_beyond_the_cell_eV": 0.14, "states": [{"charge": -1, "net_spin_μB": 1, "structure_in_HSE06": "One Mg lies on a 4-fold site of Ga, with 4 N at 2.01 to 2.10 Å. One Zn lies on a 4-fold site of Ga, with 4 N at 1.99 to 2.06 Å. Those two atoms are 3.21 Å apart.", "relaxation_energy_eV": {"HSE06": 0.4, "DD-r²SCAN": 0.44, "HISS": 0.61, "r²SCAN": 0.24}, "phonon_energy_meV": {"HSE06": 32, "DD-r²SCAN": 33, "HISS": 33, "r²SCAN": 33}, "Huang_Rhys_factor": {"HSE06": 9.4, "DD-r²SCAN": 11.0, "HISS": 16.0, "r²SCAN": 4.6}}, {"charge": -2, "net_spin_μB": 0, "structure_in_HSE06": "One Mg lies on a 4-fold site of Ga, with 4 N at 2.00 to 2.06 Å. One Zn lies on a 4-fold site of Ga, with 4 N at 1.98 to 2.04 Å. Those two atoms are 3.16 Å apart.", "relaxation_energy_eV": {"HSE06": 0.53, "DD-r²SCAN": 0.6, "HISS": 0.77, "r²SCAN": 0.3}, "phonon_energy_meV": {"HSE06": 39, "DD-r²SCAN": 39, "HISS": 40, "r²SCAN": 40}, "Huang_Rhys_factor": {"HSE06": 11.0, "DD-r²SCAN": 13.0, "HISS": 17.0, "r²SCAN": 5.4}}], "electron_capture": {"reaction": "Mg_Ga–Zn_Ga(-1) + e⁻ → Mg_Ga–Zn_Ga(-2)", "centre": "repulsive", "energy_released_eV": {"HSE06": 2.19, "DD-r²SCAN": 2.41, "HISS": 2.69, "r²SCAN": 1.65}, "Marcus's_barrier_eV": {"HSE06": 1.61, "DD-r²SCAN": 1.72, "HISS": 1.45, "r²SCAN": 1.76}, "emitted_light_eV": {"HSE06": 1.66, "DD-r²SCAN": 1.81, "HISS": 1.92, "r²SCAN": 1.35}, "its_width_at_0_K_eV": {"HSE06": 0.41, "DD-r²SCAN": 0.42, "HISS": 0.46, "r²SCAN": 0.34}, "absorbed_light_that_frees_the_carrier_eV": {"HSE06": 2.59, "DD-r²SCAN": 2.85, "HISS": 3.31, "r²SCAN": 1.89}, "doubts_on_the_cross_section": "In HSE06 the capture releases over three times its relaxation energy, where one vibration gives far too little, and other routes usually take over. The coupling along the line is very weak, as it is where symmetry forbids it, so other vibrations, or a band just past the edge, may carry the capture.", "direct_multiphonon_cross_section_at_300_K_cm²": {"HSE06": "under 1e-24", "DD-r²SCAN": "under 1e-24", "HISS": "under 1e-24", "r²SCAN": "under 1e-24"}, "in_HSE06": {"coupling_eV_per_u½Å": 0.0012, "coupling_taken_at": "Mg_Ga–Zn_Ga(-2)", "Sommerfeld_factor_at_300_K": 0.034}}, "hole_capture": {"reaction": "Mg_Ga–Zn_Ga(-2) + h⁺ → Mg_Ga–Zn_Ga(-1)", "centre": "attractive", "energy_released_eV": {"HSE06": 1.02, "DD-r²SCAN": 1.29, "HISS": 1.37, "r²SCAN": 0.71}, "barrier_rests_on_an_extended_curve_in": "HSE06, DD-r²SCAN, HISS and r²SCAN", "Marcus's_barrier_eV": {"HSE06": 0.17, "DD-r²SCAN": 0.28, "HISS": 0.16, "r²SCAN": 0.18}, "emitted_light_eV": {"HSE06": 0.63, "DD-r²SCAN": 0.84, "HISS": 0.75, "r²SCAN": 0.47}, "its_width_at_0_K_eV": {"HSE06": 0.32, "DD-r²SCAN": 0.32, "HISS": 0.37, "r²SCAN": 0.29}, "absorbed_light_that_frees_the_carrier_eV": {"HSE06": 1.55, "DD-r²SCAN": 1.88, "HISS": 2.14, "r²SCAN": 1.01}, "doubts_on_the_cross_section": "An attractive centre often captures much faster through its hydrogen-like states.", "direct_multiphonon_cross_section_at_300_K_cm²": {"HSE06": 8e-15, "DD-r²SCAN": 2.7e-16, "HISS": 6.2e-15, "r²SCAN": 2.1e-14}, "its_range_among_the_hybrids_in_decades": 1.5, "in_HSE06": {"coupling_eV_per_u½Å": 0.1, "coupling_taken_at": "Mg_Ga–Zn_Ga(-1)", "Sommerfeld_factor_at_300_K": 23.0, "coefficient_at_300_K_cm³_per_s": 8.1e-08, "cross_section_cm²": {"150 K": 9.6e-15, "450 K": 1e-14}, "its_activation_energy_near_300_K_eV": 0.01}}, "agreement_between_methods": {"the_level_lies": {"in the gap's lower half": "HSE06, DD-r²SCAN, HISS and r²SCAN"}, "the_lower_barrier_on_the_curves_is": {"the hole's": "HSE06, DD-r²SCAN, HISS and r²SCAN"}, "the_electron's_capture_is": {"inverted": "HSE06, DD-r²SCAN, HISS and r²SCAN"}, "the_hole's_capture_is": {"inverted": "HSE06, DD-r²SCAN, HISS and r²SCAN"}, "range_of_λ_among_the_hybrids_as_percent_of_its_mean": 41}, "atoms_in_HSE06": {"orbital_that_takes_the_carrier": "By Löwdin's projections at x = 0.5 and one k-point, which can make like atoms differ, it has 48% on N7 (mostly p) and 14% on N3 (mostly p), and 4% on the half of the atoms that is furthest from the defect.", "bonds_and_near_distances_that_change_most_Å_from_-1_to_-2": ["N7–Mg1 2.096 → 1.997", "N7–Zn1 2.061 → 1.977", "Ga2–N7 1.920 → 1.864", "Ga1–N7 1.927 → 1.873", "N1–Zn1 1.989 → 2.038", "N2–Zn1 1.993 → 2.041"], "columns": "atom | place at x = 0, in Å from the defect's middle | move to x = 1, in Å | moments at x = 0 and 1, in μB | Bader charges likewise", "nearest_atoms": ["Mg1 | 1.60 -0.01 -0.01 | 0.00 -0.05 -0.03 | 0.03 0.00 | 1.69 1.69", "Zn1 | -1.60 0.01 0.01 | 0.05 -0.07 -0.05 | 0.06 0.00 | 1.13 1.11", "N1 | -1.56 1.86 -0.70 | -0.01 0.00 0.00 | 0.01 0.00 | -1.67 -1.68", "N2 | -1.56 -0.06 2.00 | -0.01 0.00 0.00 | 0.01 0.00 | -1.67 -1.68", "N3 | -3.18 -1.02 -0.70 | -0.06 0.00 0.01 | 0.11 0.00 | -1.61 -1.68", "N4 | 1.61 1.89 -0.70 | 0.01 -0.01 0.00 | 0.00 0.00 | -1.81 -1.80", "N5 | 1.61 -0.06 2.01 | 0.01 0.00 0.00 | 0.01 0.00 | -1.81 -1.80", "N6 | 3.25 -1.01 -0.69 | 0.05 0.00 0.00 | 0.04 0.00 | -1.79 -1.80", "N7 | -0.03 -1.09 -0.75 | 0.04 0.03 0.03 | 0.55 0.00 | -1.44 -1.80", "Ga1 | 0.01 -0.99 -2.68 | 0.01 0.01 0.08 | 0.02 0.00 | 1.68 1.67", "Ga2 | 0.01 -2.86 -0.03 | 0.01 0.07 -0.02 | 0.02 0.00 | 1.68 1.68"]}, "curves_in_HSE06": {"columns": "x | Q in u½Å | the cell's energy in eV above its own minimum, of Mg_Ga–Zn_Ga(-1) | of Mg_Ga–Zn_Ga(-2). Brackets mark a point that the curve leaves out, as one charge's electrons are changing their state there or before it, and a dash one that wasn't obtained.", "points": ["-3.03 | -4.51 | 2.589 | 5.456", "-2.21 | -3.29 | 1.394 | 3.603", "-1.45 | -2.15 | 0.600 | 2.170", "-0.72 | -1.07 | 0.146 | 1.104", "0.00 | 0.00 | 0.000 | 0.388", "0.25 | 0.37 | 0.017 | 0.220", "0.50 | 0.74 | 0.068 | 0.099", "0.75 | 1.12 | 0.148 | 0.025", "1.00 | 1.49 | 0.253 | 0.000", "1.59 | 2.37 | (0.584) | 0.146", "2.19 | 3.27 | (1.105) | 0.610", "2.79 | 4.16 | – | 1.411", "3.41 | 5.07 | – | 2.612"]}, "host_crystal": {"primitive_cell_Å": ["3.1839 0.0000 0.0000", "-1.5920 2.7574 0.0000", "0.0000 0.0000 5.1846"], "supercell_matrix": [[3, -1, 1], [-2, -3, 2], [1, -2, -2]], "nearest_image_Å": 12.6, "means_over_directions_in_r²SCAN": {"optical_permittivity": 5.43, "static_permittivity": 9.95, "mean_longitudinal_optical_phonon_meV": 91}, "masses_of_one_band_and_valley_in_HSE06": {"electron": {"density_of_states": 0.2, "harmonic_mean": 0.2}, "hole": {"density_of_states": 1.4, "harmonic_mean": 0.51}}}, "notes_on_the_results": {"notes_with_values_in_HSE06_unless_they_name_another_method": ["In the search for starts this pair at -2 lay above its separated parts at every Fermi level, so there it isn't bound, and would last only while they can't move."]}, "run_times": ["HSE06 relaxation and search for lower electronic states in our DFT code, 3 runs (156 atoms): 21 to 29 s each on one H100.", "HSE06 in our DFT code: both charges' relaxations, the points of both curves, and the searches for lower electronic states (156 atoms): 173 s on one H100.", "HSE06 relaxation of the perfect supercell, and band edges in the primitive cell, in our DFT code (156 atoms): 19 s on one H200.", "HSE06 electron–phonon couplings with the band edges in our DFT code (156 atoms): 127 s on one H100.", "DD-r²SCAN in our DFT code: both charges' relaxations, the points of both curves, and the searches for lower electronic states (156 atoms): 222 s on one H100.", "DD-r²SCAN relaxation of the perfect supercell, and band edges in the primitive cell, in our DFT code (156 atoms): 17 s on one H200.", "HISS in our DFT code: both charges' relaxations, the points of both curves, and the searches for lower electronic states (156 atoms): 229 s on one H100.", "HISS relaxation of the perfect supercell, and band edges in the primitive cell, in our DFT code (156 atoms): 28 s on one H200.", "r²SCAN in our DFT code: both charges' relaxations, the points of both curves, and the searches for lower electronic states (156 atoms): 871 s on 32 vCPUs (AMD EPYC 9755).", "r²SCAN relaxation of the perfect supercell, and band edges in the primitive cell, in our DFT code (156 atoms): 12 s on one H200."]}